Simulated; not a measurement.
{"formula": "W3Se2S4", "space_group": "P3m1", "property": "Seebeck coefficient against doping and temperature", "of": {"carriers": "electrons"}, "method": {"name": "Boltzmann equation at a constant relaxation time, on HSE06's bands with spin–orbit coupling, as our own script fitted them to its levels and r²SCAN's", "program": "The DFT code and BoltzTraP2 26.3.1", "known_error": "In our tests on 16 doped crystals with gaps under 1 eV in r²SCAN, it missed 66 measured coefficients by 20 μV/K in the median, and nine in ten by under 70. Our checks add no k-points between the lines that a note describes, so a value can occasionally be off by several times what they show, above all where many bands cross near an edge, as in a supercell."}, "notes": ["Each mass is that of one parabolic band with as many electrons and the same conductivity or Seebeck coefficient. Those are of the electrons alone, and count the undoped crystal's own among them.", "While one sign of carrier conducts, the coefficient depends on how the relaxation time changes with energy, and not on its length. The second set of values has scattering in proportion to the density of states, which in doped crystals missed measurements by more, nearly always falling short, and sometimes had the wrong sign.", "Doping only moves the Fermi level in the static crystal's bands, which is crude at 10²¹ per cm³. Phonon drag and polarons are left out, and whether the crystal can be so doped or so heated isn't calculated.", "The remaining notes are on the crystal's structure and ground state.", "With spin–orbit coupling a gap in r²SCAN+rVV10 is usually too narrow, so it needn't be nearer the real one than the gap without."], "caution": "Some of these results are doubtful; see the notes after them.", "values": {"net_doping_per_cm3": [1e+18, 1e+19, 1e+20, 1e+21], "seebeck_coefficient_microvolt_per_K": {"300 K": [-516, -318, -127, -43], "600 K": [-587, -389, -196, -77], "900 K": [-626, -445, -252, -107]}, "seebeck_coefficient_with_scattering_by_density_of_states_microvolt_per_K": {"300 K": [-498, -302, -117, 17], "600 K": [-559, -361, -163, 5], "900 K": [-551, -394, -196, -20]}, "seebeck_coefficient_by_axis_microvolt_per_K": {"a": {"300 K": [-516, -318, -127, -42], "600 K": [-586, -388, -195, -75], "900 K": [-624, -443, -250, -105]}, "c": {"300 K": [null, null, null, -77], "600 K": [null, null, null, -126], "900 K": [null, null, -438, null]}}, "conductivity_over_relaxation_time_1e18_per_ohm_m_s": {"300 K": [0.07, 0.7, 6.7, 48], "600 K": [0.064, 0.64, 6.2, 46], "900 K": [0.059, 0.57, 5.6, 42]}, "conductivity_over_relaxation_time_by_axis_1e18_per_ohm_m_s": {"a": {"300 K": [0.11, 1.0, 10, 69], "600 K": [0.096, 0.96, 9.3, 66], "900 K": [0.088, 0.85, 8.2, 62]}, "c": {"300 K": [null, null, null, 5.3], "600 K": [null, null, null, 4.1], "900 K": [null, null, 0.18, null]}}, "undoped_seebeck_coefficient_microvolt_per_K": {"600 K": -272, "900 K": -216}, "undoped_seebeck_coefficient_with_scattering_by_density_of_states_microvolt_per_K": {"600 K": 233, "900 K": 167}, "undoped_seebeck_coefficient_by_axis_microvolt_per_K": {"a": {"600 K": -271, "900 K": -213}, "c": {"600 K": null, "900 K": null}}, "undoped_conductivity_over_relaxation_time_1e18_per_ohm_m_s": {"600 K": 0.00026, "900 K": 0.012}, "undoped_conductivity_over_relaxation_time_by_axis_1e18_per_ohm_m_s": {"a": {"600 K": 0.00039, "900 K": 0.018}, "c": {"600 K": null, "900 K": null}}, "undoped_carriers_of_each_sign_per_cm3": {"600 K": 2400000000000000.0, "900 K": 1.3e+17}, "fermi_level_above_the_conduction_band_bottom_eV": {"300 K": [-0.1, -0.03, 0.05, 0.29], "600 K": [-0.24, -0.12, 0.02, 0.27], "900 K": [-0.4, -0.23, -0.03, 0.24]}, "conductivity_mass_in_electron_masses": {"300 K": [0.4, 0.4, 0.42, 0.59], "600 K": [0.44, 0.44, 0.45, 0.62], "900 K": [0.49, 0.49, 0.51, 0.66]}, "seebeck_mass_in_electron_masses": {"300 K": [1.2, 1.2, 1.0, 1.5], "600 K": [1.0, 1.0, 1.0, 1.3], "900 K": [1.1, 1.1, 1.1, 1.3]}, "highest_power_factor_over_relaxation_time_1e10_W_per_m_K2_s": {"300 K": 12, "600 K": 27, "900 K": 49}, "doping_at_that_power_factor_per_cm3": {"300 K": 6e+19, "600 K": 1e+21, "900 K": 8e+20}, "seebeck_coefficient_at_that_power_factor_microvolt_per_K": {"300 K": -167, "600 K": -77, "900 K": -117}, "with_a_coefficient_of_at_least_100_microvolt_per_K": {"highest_power_factor_over_relaxation_time_1e10_W_per_m_K2_s": {"600 K": 25}, "doping_at_that_power_factor_per_cm3": {"600 K": 2e+20}, "seebeck_coefficient_at_that_power_factor_microvolt_per_K": {"600 K": -152}}, "gap_of_these_bands_eV": 1.06}, "structure": {"cell": {"a": 3.21, "c": 19.662}, "sites": [["W", "1a", 0, 0, 0], ["W", "1a", 0, 0, 0.3569], ["W", "1b", "1/3", "2/3", 0.6729], ["Se", "1b", "1/3", "2/3", 0.0864], ["Se", "1b", "1/3", "2/3", 0.9136], ["S", "1a", 0, 0, 0.5941], ["S", "1a", 0, 0, 0.7517], ["S", "1b", "1/3", "2/3", 0.2781], ["S", "1b", "1/3", "2/3", 0.4357]], "relaxed_in": "r²SCAN+rVV10", "starting_structure": "a calculated one from the Alexandria database"}, "ground_state": {"method": "r²SCAN+rVV10", "program": "dft", "energy_above_hull_meV_per_atom": 20, "magnetic_order": "none"}, "notes_on_the_results": {"notes": ["The bands are r²SCAN's, corrected by a fit to HSE06's own levels at 39 k-points. Near the edges the fit misses a point that is left out of it by about 2 meV, on average.", "The bands have a gap of 1.06 eV, against a gap of 0.81 eV in r²SCAN with spin–orbit coupling.", "The sums count the calculated bands' states within 1.2 eV of the band edges, with BoltzTraP2's limit on the Fermi function's argument (fd._FD_XMAX) set to 60. For the second set, our script finds the mean squared velocity at each energy in bins of 0.005 meV, on up to eight randomly shifted k-meshes.", "BoltzTraP2 interpolated the bands from 316 k-points that symmetry leaves distinct, and misses further points near the edges by about 2 meV. The crystal's lattice planes lie up to 19.7 Å apart, so each k-point near a band edge was put on a line of 16 across the zone, at right angles to those planes. As a check, the sums were repeated with lines of half as many, and with a Fourier series that is smoother from one line to the next, each time with other random shifts. That changes the given tables of Seebeck coefficients and conductivities by 5% or less, with a coefficient's size taken as at least 86 μV/K and at most 500. Any that it changes by over 5%, or doesn't give, is null, as is an axis's coefficient wherever its conductivity is. So is any mass or power factor that rests on one, or itself changes by over 10%, or whose best doping isn't settled. The values along an axis are null wherever it conducts under 2% as well as the best, since the fit's errors of a few meV can exceed the bands' own dispersion along it.", "The undoped crystal's own electrons and holes change the coefficient by 10 μV/K or more up to 10¹⁸ per cm³ at 900 K, and the second set's often at heavier doping and lower temperature too. Those values hang on the gap, and on giving electrons and holes the same relaxation time.", "The undoped values hang on the gap, and the coefficient above all on the assumption that electrons and holes have the same relaxation time. At 600 and 900 K the two sets disagree even in its sign, so the bands alone don't settle it. At 600 K they hold only for a perfect crystal, since a real one's defects can outnumber so few carriers. At 300 K so few carriers cross the gap that they aren't given.", "The values without an axis are for grains of all orientations side by side. It can conduct under 5% as well along c as it does at best, so the coefficient there is of little use, and a few carriers of the other sign can set it.", "The highest power factor is sought among the dopings of 10¹⁷ to 10²¹ per cm³ that give the coefficient the carriers' own sign, and leave the Fermi level within 0.5 eV of the gap. At 600 K it is still rising at one of those limits. At 600 K its coefficient is under 100 μV/K in size, so the carriers' own conduction of heat would leave a poor thermoelectric.", "The remaining notes are on the crystal's structure and ground state.", "At its size, the gap in r²SCAN+rVV10 is typically 20 to 40% too narrow, by our tests, and can be under half the real one."]}, "run_times": {"this_property": ["r²SCAN single point, 2 runs (9 atoms): 9 s (98 k-points) and 14 s (288 k-points) on 4 vCPUs (AMD EPYC).", "r²SCAN single point with band energies, 2 runs (9 atoms, 98 k-points): 11 s (bands at 15 k-points) and 18 s (bands at 72 k-points) on 4 vCPUs (AMD EPYC).", "r²SCAN+SOC single point with band energies, 3 runs (9 atoms, 98 k-points): from 8 s (bands at 10 k-points) to 17 s (bands at 51 k-points) on 16 vCPUs (AMD EPYC), summing to 40 s.", "r²SCAN+SOC single point with band energies (9 atoms, 98 k-points, bands at 5 k-points): 23 s on 4 vCPUs (AMD EPYC).", "Gaussian-process model of a hybrid's correction to the bands, 3 runs: 1 s each on 4 vCPUs (Intel Xeon), summing to 3 s.", "HSE06+SOC single point with band energies, 2 runs (9 atoms, 25 k-points, light settings): 2.6 min (bands at 15 k-points) and 3.7 min (bands at 19 k-points) on 16 vCPUs (AMD EPYC).", "r²SCAN+SOC single point with band energies, 2 runs (9 atoms, 98 k-points, bands at 126 k-points): 75 to 76 s each on 16 vCPUs (Intel Xeon).", "BoltzTraP2, band interpolation and Boltzmann transport, 3 runs (9 atoms, 16 bands): from 12 s (164 irreducible k-points) to 57 s (316 irreducible k-points) on 4 vCPUs (AMD EPYC), summing to 1.9 min.", "Together these used 2.7 vCPU-hours."]}}